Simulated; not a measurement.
{"formula": "CaB2O2(OH)4", "space_group": "C2/c", "property": "lattice thermal conductivity", "of": {"temperature_K": 600}, "method": {"name": "the phonons' Boltzmann equation with three-phonon, four-phonon and isotope scattering, and wave-like tunnelling between branches, on forces from r²SCAN", "program": "The DFT code, phono3py 4.13 and FourPhonon 1.3, with our own scripts for the force constants", "known_error": "In our tests near 300 K, some in PBEsol, crystals that were too anharmonic for this method or had imaginary modes came out at 0.3 to 4 times the measured value."}, "notes": ["An element's sites are numbered in the order in which the structure lists them.", "Wavevectors q are in the reciprocal axes of the conventional cell.", "The remaining notes are on the crystal's structure and ground state.", "The gap in r²SCAN is typically 20 to 30% too narrow, by our tests."], "caution": "Some of these results are doubtful; see the notes after them.", "structure": {"cell": {"a": 10.02, "b": 9.524, "c": 4.42, "beta": 90.97}, "sites": [["Ca", "4e", 0, 0.2101, 0.25], ["H", "8f", 0.1149, 0.4759, 0.369], ["H", "8f", 0.2025, 0.2801, 0.7262], ["B", "8f", 0.2082, 0.0689, 0.8113], ["O", "8f", 0.1429, 0.2007, 0.7061], ["O", "8f", 0.142, 0.4166, 0.1997], ["O", "8f", 0.1669, 0.049, 0.1238]], "relaxed_in": "r²SCAN", "starting_structure": "a measured one from the Crystallography Open Database"}, "values": {"conductivity_W_per_m_K": null}, "ground_state": {"method": "r²SCAN", "program": "dft", "energy_above_hull_meV_per_atom": 1, "magnetic_order": "none"}, "notes_on_the_results": {"notes": ["The conductivity isn't settled, since the calculation gives its phonons a mean width of 49.1% of their frequencies, counting none as over 100%, which is too wide for the method, whose limit is 8%. That width may be the method's error, since the crystal has stiff bonds, with phonons up to 3709 cm⁻¹, and where such bonds swing, as in a molecular ion, this method can overstate four-phonon scattering. Without four-phonon scattering, whose calculated rates are unsure once they are so high, the mean width would be 6.8%. The fitted force constants give no imaginary phonon.", "The solution itself came to 1.86 W/(m K), as a mean over directions. That and the figures below may be far off, and count as no values. In our tests, crystals that were too anharmonic mostly came out at 0.4 to 0.9 times their measured conductivities, but CuI at 4 times. The force constants were fitted to the forces in 70 randomly displaced supercells, with Born charges found by perturbation theory with r²SCAN.", "By direction, the solution came to 1.68 W/(m K) along a, 2.18 along b and 1.72 along c.", "The heat capacity is 3.72 MJ/(m³ K). In displacements as large as classical thermal motion's, the cubic forces are 20% of the harmonic ones. The strongest bonds set that figure, which says little of a loosely held atom. Over all the modes, most of which carry little heat, the phonons' widths are on average 49.1% of their frequencies, and would be 6.8% without four-phonon scattering. Four-phonon collisions make 67% of the scattering of those that carry the heat.", "Half of the heat is carried by phonons below 83 cm⁻¹, and nine tenths below 917, in a spectrum that reaches 3709 and whose widest gap runs from 1338 to 3367. Half is carried by free paths of over 1.0 nm, in modes that hold 0.57% of the heat capacity. Half is carried by phonons that are faster than 3.7 km/s, and half by those that live longer than 0.25 ps. These medians follow whichever modes still carry the heat, so more scattering can raise them.", "By frequency, in steps of 200 cm⁻¹ from zero, the shares of the heat are 72, 9, 4, 2, 7 and 6%, with 1% above 1200. By branch, counted from the lowest at each wavevector, the first 6 carry 19, 28, 10, 4, 3 and 3%, and the other 72 together 34%.", "These are the 8 modes with the largest shares of the heat on this mesh of 270 wavevectors, each with its number of equivalent wavevectors, its frequency, speed and lifetime, and their joint share: branch 1 at q = (1/3, 1/5, 0), ×4, 44 cm⁻¹, 4.2 km/s, 2.2 ps, 7.0%; branch 2 at q = (0, 1/5, 0), ×2, 35 cm⁻¹, 4.8 km/s, 4.0 ps, 5.8%; branch 2 at q = (0, 0, 1/9), ×2, 41 cm⁻¹, 5.0 km/s, 1.8 ps, 3.6%; branch 2 at q = (0, 1/5, 1/9), ×4, 48 cm⁻¹, 4.4 km/s, 1.2 ps, 3.2%; branch 2 at q = (1/3, 0, 0), ×2, 45 cm⁻¹, 3.9 km/s, 1.8 ps, 3.0%; branch 1 at q = (0, 1/5, 0), ×2, 27 cm⁻¹, 3.8 km/s, 2.5 ps, 2.2%; branch 2 at q = (1/3, 0, −1/9), ×2, 62 cm⁻¹, 5.8 km/s, 0.77 ps, 2.2%; branch 1 at q = (1/3, 0, 0), ×2, 29 cm⁻¹, 3.8 km/s, 1.1 ps, 1.9%. The modes nearest Γ also stand for the longer waves that the mesh misses, so their shares, and those of the lowest frequencies, depend on the mesh. The four-phonon rates are sampled at random, so the lifetime and share of a mode that is scattered mostly that way can be far off.", "It would be 69% higher without four-phonon scattering, the same with one isotope of each element, and the same by relaxation times. Tunnelling between modes gives 84% of it, or 1.6 W/(m K), which is left out of the shares of the heat above. Our own correction for the longest sound waves, which phono3py's mesh samples poorly, gives 2% of the conductivity. In grains of 100 nm, whose walls scatter every phonon, it is 1.85 W/(m K), or 99% as much. That includes 1.6 W/(m K) of tunnelling, which was calculated again with the walls' scattering added to the modes' widths. Of the heat in those grains, tunnelling aside, half is carried below 89 cm⁻¹ and nine tenths below 921, and the lowest three branches carry 54%. With tunnelling, the conductivity within such a grain is 1.67 W/(m K) along a, 2.16 along b and 1.71 along c. Tunnelling isn't calculated again for the mean values without four-phonon scattering and with one isotope of each element, but is held at 1.6 W/(m K).", "By the fitted force constants, the lowest optical mode at Γ is 90 cm⁻¹, with 64% of its kinetic energy on Ca and 32% on O (19% on O1); and the lowest mode of the waves that double the cell, at q = (0, 0, 1/2), is 68 cm⁻¹, with 50% of its kinetic energy on O (33% on O1 and 12% on O3) and 44% on Ca. A mode can be low because its atoms are heavy, so these shares needn't show which atom is held most loosely.", "At 600 K its phonons are strongly damped. Heat then also shifts their frequencies, which is left out, and can change the value by a third or more. The widths and the four-phonon share may be too high, and the conductivity too low, since the crystal has stiff bonds, with phonons up to 3709 cm⁻¹, and where such bonds swing, as in a molecular ion, this method can overstate four-phonon scattering. Hydrogen's zero-point motion is large, and its effect on the force constants is left out. In our test, r²SCAN gave LiH 1.5 times its measured conductivity, and NaH 3 times a pressed pellet's.", "A separate calculation of its harmonic spectrum, by frozen waves, found no imaginary mode at its own wavevectors."]}, "run_times": {"this_property": ["Drawing of randomly displaced supercells: 3 s on 4 vCPUs (AMD EPYC).", "r²SCAN single point, 74 runs: from 5 s (104 atoms, 4 k-points) to 21 s (130 atoms, 6 k-points) on 16 vCPUs, summing to 12 min.", "r²SCAN DFPT permittivity and Born charges with their ground state (26 atoms, 40 k-points, further k-points of its own for the field's response): 11 s on 16 vCPUs (AMD EPYC).", "phono3py and FourPhonon, phonon Boltzmann transport with three-phonon scattering and randomly sampled four-phonon processes, after a fit of force constants to given forces (26 atoms, 270 three-phonon q-points): 8.8 min on 16 vCPUs (Intel Xeon).", "Together these used 5.7 vCPU-hours."]}}